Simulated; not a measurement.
{"material": "amorphous Zr₀.₉Ta₀.₁O₂.₀₅ on GaN", "family": "amorphous insulators on GaN and silicon carbide", "design": {"channel": "GaN", "host": "Zr", "guest": "Ta", "share": 0.1, "nitrogen": 0}, "what": "one periodic stack of amorphous Zr₀.₉Ta₀.₁O₂.₀₅ and GaN(0001), with two interfaces", "formula": "Ga120Ta4Zr31H18N120O81", "method": "Quenched from the melt with the learned potential PET-MAD, and partly relaxed in r²SCAN with the channel's inner planes held. The barriers use this stack's line-up, HSE06 edges for the channel, and dielectric-dependent PBE0 edges for the vibrating glass. The channel is two mirrored halves, whose backs are capped with hydrogen and face each other across a gap.", "check_against_measurements": {"summary": "Barriers for holes were compared with 18 photoemission values from three groups, mostly of simple oxides on GaN. A change of insulator within one group's values was 0.63 eV off, against 1.03 eV for predicting no change, but among the metal oxides alone it was hardly better than predicting no change. Barriers for electrons failed the same check (1.6 eV off, no better than no change), and oxynitrides, the interface's own dipole and the other properties are unchecked.", "properties": {"barrier for holes": {"bar": "missed, with an error in a change of 0.63 eV, where 0.5 was allowed and predicting no change gives 1.03", "least_change_taken_as_resolved": "0.65 eV"}}, "failed": {"barrier for electrons": "an error in a change of 1.63 eV, against a bar of 0.50 and 1.60 for predicting no change"}}, "known_limit": "Against 12 measured cases on GaN and SiC, ten of this method's conduction edges were within about 0.8 eV, as often high as low. MgO's was about 3 eV too low, and that of an oxide of Al and Ti 1.5 eV too high. So a change in the barrier for electrons between insulators was no better than predicting none.", "caveats": ["By our own rule, a cell is partly crystallised if its cations' strongest Bragg peak is over half a perfect crystal's. Glassy ones have 0.15 to 0.4 of it, and some lie between.", "The hybrid's gaps of these glasses can miss those of real films by about 2 eV either way. Silica's is 9.9 eV against a measured 8.9 (Afanas'ev and Stesmans, 2000), and MgO's barriers on GaN are 2.3 eV for holes and 0.1 for electrons, against a measured 1.2 and 2.8 (Supardan and colleagues, 2019)."], "against_photoemission": "This very pair wasn't compared. In the check's ZrO₂ on GaN, the insulator's conduction edge over the channel's valence edge is 0.32 eV below one group's measured value, and the barrier for holes is 0.75 eV above one group's measured value. This design may miss by another amount.", "quench_ps": 13.8, "partly_crystallised": false, "strongest_bragg_peak_of_the_cations": 0.262, "barriers_ev": {"electrons": 0.986, "holes": 1.304}, "r2scan_gap_at_one_k_point_ev": 2.269, "largest_force_left_ev_angstrom": 0.04, "structure_from_learned_potential": {"lattice_angstrom": [[9.567, 5.524, 0.0], [-9.567, 5.524, 0.0], [0.0, 0.0, 46.718]], "sites_fractional": [["Ga", 0.9975, 0.5013, 0.5994], ["Ga", 0.1659, 0.8331, 0.601], ["Ga", 0.0004, 0.0023, 0.5994], ["Ga", 0.1665, 0.3342, 0.5997], ["Ga", 0.3271, 0.6597, 0.6008], ["Ga", 0.3304, 0.1664, 0.6006], ["Ga", 0.5009, 0.4976, 0.6036], ["Ga", 0.6689, 0.8335, 0.602], ["Ga", 0.4978, 0.995, 0.6], ["Ga", 0.6675, 0.3344, 0.6003], ["Ga", 0.8337, 0.6697, 0.5999], ["Ga", 0.8308, 0.1661, 0.6013], ["N", 0.1643, 0.6658, 0.5862], ["N", 0.3331, 0.0009, 0.5872], ["N", 0.166, 0.1678, 0.5863], ["N", 0.3355, 0.4982, 0.5875], ["N", 0.4983, 0.8265, 0.5873], ["N", 0.499, 0.3316, 0.5872], ["N", 0.6646, 0.6655, 0.5878], ["N", 0.8328, 0.0004, 0.5867], ["N", 0.6635, 0.1656, 0.587], ["N", 0.8321, 0.5019, 0.5865], ["N", 0.0009, 0.8353, 0.5867], ["N", 0.998, 0.3334, 0.5871], ["Ga", 0.1667, 0.6668, 0.5449], ["Ga", 0.3334, 0.0003, 0.5453], ["Ga", 0.1668, 0.1668, 0.5447], ["Ga", 0.3345, 0.5, 0.5455], ["Ga", 0.5001, 0.832, 0.5454], ["Ga", 0.4999, 0.3334, 0.5455], ["Ga", 0.6656, 0.6662, 0.5457], ["Ga", 0.8329, 0.9998, 0.5451], ["Ga", 0.6662, 0.1666, 0.5452], ["Ga", 0.8331, 0.5003, 0.5448], ["Ga", 0.0005, 0.8335, 0.545], ["Ga", 0.9994, 0.3329, 0.5452], ["N", 0.0, 0.5, 0.5313], ["N", 0.1667, 0.8333, 0.5313], ["N", 0.0, 0.0, 0.5313], ["N", 0.1667, 0.3333, 0.5313], ["N", 0.3333, 0.6667, 0.5313], ["N", 0.3333, 0.1667, 0.5313], ["N", 0.5, 0.5, 0.5313], ["N", 0.6667, 0.8333, 0.5313], ["N", 0.5, 0.0, 0.5313], ["N", 0.6667, 0.3333, 0.5313], ["N", 0.8333, 0.6667, 0.5313], ["N", 0.8333, 0.1667, 0.5313], ["Ga", 0.0, 0.5, 0.4894], ["Ga", 0.1667, 0.8333, 0.4894], ["Ga", 0.0, 0.0, 0.4894], ["Ga", 0.1667, 0.3333, 0.4894], ["Ga", 0.3333, 0.6667, 0.4894], ["Ga", 0.3333, 0.1667, 0.4894], ["Ga", 0.5, 0.5, 0.4894], ["Ga", 0.6667, 0.8333, 0.4894], ["Ga", 0.5, 0.0, 0.4894], ["Ga", 0.6667, 0.3333, 0.4894], ["Ga", 0.8333, 0.6667, 0.4894], ["Ga", 0.8333, 0.1667, 0.4894], ["N", 0.1667, 0.6667, 0.4757], ["N", 0.3333, 1.0, 0.4757], ["N", 0.1667, 0.1667, 0.4757], ["N", 0.3333, 0.5, 0.4757], ["N", 0.5, 0.8333, 0.4757], ["N", 0.5, 0.3333, 0.4757], ["N", 0.6667, 0.6667, 0.4757], ["N", 0.8333, 1.0, 0.4757], ["N", 0.6667, 0.1667, 0.4757], ["N", 0.8333, 0.5, 0.4757], ["N", 0.0, 0.8333, 0.4757], ["N", 1.0, 0.3333, 0.4757], ["Ga", 0.1667, 0.6667, 0.4338], ["Ga", 0.3333, 1.0, 0.4338], ["Ga", 0.1667, 0.1667, 0.4338], ["Ga", 0.3333, 0.5, 0.4338], ["Ga", 0.5, 0.8333, 0.4338], ["Ga", 0.5, 0.3333, 0.4338], ["Ga", 0.6667, 0.6667, 0.4338], ["Ga", 0.8333, 1.0, 0.4338], ["Ga", 0.6667, 0.1667, 0.4338], ["Ga", 0.8333, 0.5, 0.4338], ["Ga", 0.0, 0.8333, 0.4338], ["Ga", 1.0, 0.3333, 0.4338], ["N", 0.0, 0.5, 0.4201], ["N", 0.1667, 0.8333, 0.4201], ["N", 0.0, 0.0, 0.4201], ["N", 0.1667, 0.3333, 0.4201], ["N", 0.3333, 0.6667, 0.4201], ["N", 0.3333, 0.1667, 0.4201], ["N", 0.5, 0.5, 0.4201], ["N", 0.6667, 0.8333, 0.4201], ["N", 0.5, 0.0, 0.4201], ["N", 0.6667, 0.3333, 0.4201], ["N", 0.8333, 0.6667, 0.4201], ["N", 0.8333, 0.1667, 0.4201], ["Ga", 0.0, 0.5, 0.3782], ["Ga", 0.1667, 0.8333, 0.3782], ["Ga", 0.0, 0.0, 0.3782], ["Ga", 0.1667, 0.3333, 0.3782], ["Ga", 0.3333, 0.6667, 0.3782], ["Ga", 0.3333, 0.1667, 0.3782], ["Ga", 0.5, 0.5, 0.3782], ["Ga", 0.6667, 0.8333, 0.3782], ["Ga", 0.5, 0.0, 0.3782], ["Ga", 0.6667, 0.3333, 0.3782], ["Ga", 0.8333, 0.6667, 0.3782], ["Ga", 0.8333, 0.1667, 0.3782], ["N", 0.1667, 0.6667, 0.3645], ["N", 0.3333, 1.0, 0.3645], ["N", 0.1667, 0.1667, 0.3645], ["N", 0.3333, 0.5, 0.3645], ["N", 0.5, 0.8333, 0.3645], ["N", 0.5, 0.3333, 0.3645], ["N", 0.6667, 0.6667, 0.3645], ["N", 0.8333, 1.0, 0.3645], ["N", 0.6667, 0.1667, 0.3645], ["N", 0.8333, 0.5, 0.3645], ["N", 0.0, 0.8333, 0.3645], ["N", 1.0, 0.3333, 0.3645], ["H", 0.3333, 1.0, 0.3427], ["H", 0.1667, 0.1667, 0.3427], ["H", 0.3333, 0.5, 0.3427], ["H", 0.5, 0.8333, 0.3427], ["H", 0.6667, 0.6667, 0.3427], ["H", 0.6667, 0.1667, 0.3427], ["H", 0.8333, 0.5, 0.3427], ["H", 0.0, 0.8333, 0.3427], ["H", 1.0, 0.3333, 0.3427], ["Ga", 0.0026, 0.5034, 0.0015], ["Ga", 0.1681, 0.831, 0.0015], ["Ga", 0.0061, 0.0025, 0.9994], ["Ga", 0.1699, 0.3371, 0.0014], ["Ga", 0.3375, 0.6708, 0.9995], ["Ga", 0.338, 0.1664, 0.0011], ["Ga", 0.4999, 0.4999, 0.0019], ["Ga", 0.6694, 0.8331, 0.9996], ["Ga", 0.5024, 0.9996, 0.9995], ["Ga", 0.6716, 0.3394, 0.9999], ["Ga", 0.8354, 0.6681, 0.0004], ["Ga", 0.8327, 0.1688, 0.9993], ["N", 0.1706, 0.6666, 0.0145], ["N", 0.3372, 0.9987, 0.0144], ["N", 0.1703, 0.1686, 0.014], ["N", 0.3353, 0.5035, 0.0139], ["N", 0.5058, 0.8359, 0.0139], ["N", 0.5032, 0.3347, 0.0138], ["N", 0.6684, 0.6674, 0.0142], ["N", 0.8374, 0.0025, 0.0121], ["N", 0.668, 0.1695, 0.0132], ["N", 0.8355, 0.5037, 0.0147], ["N", 0.9999, 0.8352, 0.0138], ["N", 0.9991, 0.3339, 0.0138], ["Ga", 0.1676, 0.6667, 0.0559], ["Ga", 0.3343, 0.9996, 0.0557], ["Ga", 0.167, 0.1665, 0.0556], ["Ga", 0.3335, 0.5009, 0.0557], ["Ga", 0.5008, 0.8337, 0.0554], ["Ga", 0.5008, 0.3333, 0.0557], ["Ga", 0.6672, 0.6671, 0.0557], ["Ga", 0.834, 0.0003, 0.0549], ["Ga", 0.6667, 0.1668, 0.0552], ["Ga", 0.8333, 0.5004, 0.0559], ["Ga", 0.9995, 0.8336, 0.0556], ["Ga", 0.9994, 0.3331, 0.0556], ["N", 0.0, 0.5, 0.0693], ["N", 0.1667, 0.8333, 0.0693], ["N", 0.0, 0.0, 0.0693], ["N", 0.1667, 0.3333, 0.0693], ["N", 0.3333, 0.6667, 0.0693], ["N", 0.3333, 0.1667, 0.0693], ["N", 0.5, 0.5, 0.0693], ["N", 0.6667, 0.8333, 0.0693], ["N", 0.5, 0.0, 0.0693], ["N", 0.6667, 0.3333, 0.0693], ["N", 0.8333, 0.6667, 0.0693], ["N", 0.8333, 0.1667, 0.0693], ["Ga", 0.0, 0.5, 0.1112], ["Ga", 0.1667, 0.8333, 0.1112], ["Ga", 0.0, 0.0, 0.1112], ["Ga", 0.1667, 0.3333, 0.1112], ["Ga", 0.3333, 0.6667, 0.1112], ["Ga", 0.3333, 0.1667, 0.1112], ["Ga", 0.5, 0.5, 0.1112], ["Ga", 0.6667, 0.8333, 0.1112], ["Ga", 0.5, 0.0, 0.1112], ["Ga", 0.6667, 0.3333, 0.1112], ["Ga", 0.8333, 0.6667, 0.1112], ["Ga", 0.8333, 0.1667, 0.1112], ["N", 0.1667, 0.6667, 0.1249], ["N", 0.3333, 1.0, 0.1249], ["N", 0.1667, 0.1667, 0.1249], ["N", 0.3333, 0.5, 0.1249], ["N", 0.5, 0.8333, 0.1249], ["N", 0.5, 0.3333, 0.1249], ["N", 0.6667, 0.6667, 0.1249], ["N", 0.8333, 1.0, 0.1249], ["N", 0.6667, 0.1667, 0.1249], ["N", 0.8333, 0.5, 0.1249], ["N", 0.0, 0.8333, 0.1249], ["N", 1.0, 0.3333, 0.1249], ["Ga", 0.1667, 0.6667, 0.1668], ["Ga", 0.3333, 1.0, 0.1668], ["Ga", 0.1667, 0.1667, 0.1668], ["Ga", 0.3333, 0.5, 0.1668], ["Ga", 0.5, 0.8333, 0.1668], ["Ga", 0.5, 0.3333, 0.1668], ["Ga", 0.6667, 0.6667, 0.1668], ["Ga", 0.8333, 1.0, 0.1668], ["Ga", 0.6667, 0.1667, 0.1668], ["Ga", 0.8333, 0.5, 0.1668], ["Ga", 0.0, 0.8333, 0.1668], ["Ga", 1.0, 0.3333, 0.1668], ["N", 0.0, 0.5, 0.1805], ["N", 0.1667, 0.8333, 0.1805], ["N", 0.0, 0.0, 0.1805], ["N", 0.1667, 0.3333, 0.1805], ["N", 0.3333, 0.6667, 0.1805], ["N", 0.3333, 0.1667, 0.1805], ["N", 0.5, 0.5, 0.1805], ["N", 0.6667, 0.8333, 0.1805], ["N", 0.5, 0.0, 0.1805], ["N", 0.6667, 0.3333, 0.1805], ["N", 0.8333, 0.6667, 0.1805], ["N", 0.8333, 0.1667, 0.1805], ["Ga", 0.0, 0.5, 0.2224], ["Ga", 0.1667, 0.8333, 0.2224], ["Ga", 0.0, 0.0, 0.2224], ["Ga", 0.1667, 0.3333, 0.2224], ["Ga", 0.3333, 0.6667, 0.2224], ["Ga", 0.3333, 0.1667, 0.2224], ["Ga", 0.5, 0.5, 0.2224], ["Ga", 0.6667, 0.8333, 0.2224], ["Ga", 0.5, 0.0, 0.2224], ["Ga", 0.6667, 0.3333, 0.2224], ["Ga", 0.8333, 0.6667, 0.2224], ["Ga", 0.8333, 0.1667, 0.2224], ["N", 0.1667, 0.6667, 0.2361], ["N", 0.3333, 1.0, 0.2361], ["N", 0.1667, 0.1667, 0.2361], ["N", 0.3333, 0.5, 0.2361], ["N", 0.5, 0.8333, 0.2361], ["N", 0.5, 0.3333, 0.2361], ["N", 0.6667, 0.6667, 0.2361], ["N", 0.8333, 1.0, 0.2361], ["N", 0.6667, 0.1667, 0.2361], ["N", 0.8333, 0.5, 0.2361], ["N", 0.0, 0.8333, 0.2361], ["N", 1.0, 0.3333, 0.2361], ["H", 0.3333, 1.0, 0.2579], ["H", 0.1667, 0.1667, 0.2579], ["H", 0.3333, 0.5, 0.2579], ["H", 0.5, 0.8333, 0.2579], ["H", 0.6667, 0.6667, 0.2579], ["H", 0.6667, 0.1667, 0.2579], ["H", 0.8333, 0.5, 0.2579], ["H", 0.0, 0.8333, 0.2579], ["H", 1.0, 0.3333, 0.2579], ["O", 0.3189, 0.6796, 0.896], ["O", 0.5235, 0.6681, 0.7868], ["O", 0.2209, 0.6175, 0.6916], ["Zr", 0.7602, 0.3213, 0.7229], ["Ta", 0.5851, 0.9239, 0.8256], ["Zr", 0.0927, 0.427, 0.834], ["O", 0.2502, 0.4218, 0.8563], ["O", 0.5044, 0.7503, 0.8462], ["Zr", 0.7929, 0.6839, 0.7353], ["O", 0.0842, 0.1828, 0.7451], ["O", 0.0927, 0.0777, 0.8471], ["O", 0.8022, 0.4973, 0.7473], ["Zr", 0.8707, 0.8605, 0.666], ["Zr", 0.3545, 0.6813, 0.7745], ["O", 0.214, 0.5396, 0.8003], ["O", 0.2836, 0.0473, 0.746], ["O", 0.6723, 0.4035, 0.6938], ["Zr", 0.0865, 0.3635, 0.7637], ["O", 0.5596, 0.0499, 0.8483], ["O", 0.3388, 0.1475, 0.9624], ["O", 0.4169, 0.2189, 0.8608], ["O", 0.1003, 0.5799, 0.8598], ["O", 0.5825, 0.5538, 0.8517], ["O", 0.0677, 0.7537, 0.8091], ["Zr", 0.0754, 0.9892, 0.7517], ["O", 0.9498, 0.4879, 0.6961], ["O", 0.9874, 0.5236, 0.9629], ["Ta", 0.643, 0.6428, 0.9401], ["Zr", 0.6663, 0.0074, 0.6652], ["Zr", 0.1045, 0.4582, 0.6654], ["O", 0.5078, 0.4729, 0.642], ["O", 0.069, 0.5463, 0.7576], ["O", 0.5722, 0.1682, 0.7417], ["O", 0.8125, 0.6504, 0.96], ["O", 0.5076, 0.5088, 0.9618], ["O", 0.0341, 0.0274, 0.958], ["Zr", 0.4283, 0.5854, 0.875], ["Zr", 0.1259, 0.6794, 0.7222], ["Zr", 0.4986, 0.314, 0.6645], ["O", 0.777, 0.9418, 0.6911], ["O", 0.7582, 0.8786, 0.8261], ["O", 0.4103, 0.4113, 0.8952], ["Zr", 0.6675, 0.1815, 0.9344], ["O", 0.7603, 0.1641, 0.698], ["Ta", 0.8667, 0.5175, 0.9353], ["O", 0.4853, 0.9023, 0.6923], ["O", 0.5532, 0.6999, 0.9112], ["O", 0.4288, 0.3405, 0.764], ["O", 0.6766, 0.8089, 0.9599], ["O", 0.3144, 0.7856, 0.7438], ["O", 0.014, 0.0134, 0.6397], ["O", 0.0375, 0.9926, 0.7939], ["O", 0.8038, 0.1526, 0.6397], ["Zr", 0.016, 0.1899, 0.9412], ["O", 0.6252, 0.2723, 0.7999], ["O", 0.2307, 0.8797, 0.8613], ["O", 0.2801, 0.628, 0.6397], ["Zr", 0.1613, 0.183, 0.6663], ["O", 0.699, 0.3524, 0.9604], ["O", 0.0172, 0.7629, 0.748], ["O", 0.3617, 0.7067, 0.9612], ["O", 0.1828, 0.8314, 0.6396], ["O", 0.2451, 0.0764, 0.9], ["Zr", 0.4581, 0.8285, 0.93], ["O", 0.5297, 0.0058, 0.96], ["Zr", 0.4059, 0.0017, 0.7165], ["O", 0.8577, 0.7, 0.694], ["Zr", 0.3146, 0.8047, 0.6626], ["Zr", 0.8324, 0.525, 0.6652], ["O", 0.0825, 0.2106, 0.9024], ["O", 0.7833, 0.648, 0.7894], ["O", 0.0389, 0.0279, 0.6948], ["O", 0.2167, 0.8536, 0.6976], ["Zr", 0.156, 0.9464, 0.8241], ["Zr", 0.9147, 0.1175, 0.7144], ["O", 0.2842, 0.4963, 0.7466], ["O", 0.1505, 0.8329, 0.9633], ["O", 0.8326, 0.1665, 0.9581], ["O", 0.3163, 0.1815, 0.6406], ["Zr", 0.9422, 0.5955, 0.7838], ["O", 0.5448, 0.2304, 0.9084], ["O", 0.4483, 0.1308, 0.6856], ["O", 0.8988, 0.266, 0.7439], ["O", 0.9775, 0.4956, 0.64], ["O", 0.4908, 0.9522, 0.6387], ["O", 0.8378, 0.3587, 0.916], ["O", 0.9237, 0.4323, 0.8095], ["O", 0.704, 0.8542, 0.6417], ["Zr", 0.427, 0.0595, 0.8836], ["O", 0.1572, 0.3381, 0.9625], ["O", 0.5887, 0.5951, 0.7269], ["O", 0.0576, 0.2786, 0.6898], ["O", 0.3105, 0.8908, 0.9146], ["O", 0.3273, 0.0594, 0.8055], ["Zr", 0.2375, 0.2308, 0.8771], ["O", 0.7489, 0.084, 0.8087], ["Zr", 0.4078, 0.4297, 0.7301], ["Zr", 0.6551, 0.6735, 0.8149], ["Zr", 0.5874, 0.3976, 0.8796], ["O", 0.7073, 0.5433, 0.9129], ["O", 0.8688, 0.8938, 0.7412], ["Zr", 0.9405, 0.0849, 0.8213], ["O", 0.68, 0.3593, 0.6402], ["O", 0.1536, 0.3307, 0.6398], ["O", 0.7267, 0.3713, 0.8589], ["O", 0.0659, 0.2666, 0.8008], ["O", 0.5812, 0.0163, 0.9057], ["O", 0.0165, 0.6638, 0.9101], ["O", 0.848, 0.6866, 0.6399], ["Ta", 0.174, 0.7222, 0.8864], ["Zr", 0.4577, 0.1864, 0.775], ["O", 0.9307, 0.2374, 0.8468], ["Zr", 0.7499, 0.2648, 0.828], ["Zr", 0.2006, 0.9963, 0.9408], ["O", 0.3425, 0.3179, 0.6927], ["O", 0.4541, 0.8703, 0.7973]]}, "structure_after_r2scan": {"lattice_angstrom": [[9.567, 5.524, 0.0], [-9.567, 5.524, 0.0], [0.0, 0.0, 46.718]], "sites_fractional": [["Ga", 0.9974, 0.5019, 0.5993], ["Ga", 0.1661, 0.8334, 0.6006], ["Ga", 0.0003, 0.0027, 0.5995], ["Ga", 0.166, 0.3345, 0.5997], ["Ga", 0.3271, 0.6603, 0.6005], ["Ga", 0.3304, 0.1671, 0.6005], ["Ga", 0.5006, 0.4984, 0.6033], ["Ga", 0.6687, 0.834, 0.6019], ["Ga", 0.4976, 0.9954, 0.5998], ["Ga", 0.6675, 0.3353, 0.6002], ["Ga", 0.8337, 0.6705, 0.5999], ["Ga", 0.8304, 0.1663, 0.6012], ["N", 0.1643, 0.6661, 0.586], ["N", 0.3332, 0.0017, 0.5871], ["N", 0.1658, 0.1683, 0.5863], ["N", 0.335, 0.4985, 0.5873], ["N", 0.4984, 0.827, 0.5872], ["N", 0.499, 0.3322, 0.5871], ["N", 0.6648, 0.6663, 0.5877], ["N", 0.8329, 0.001, 0.5867], ["N", 0.6635, 0.1663, 0.587], ["N", 0.8322, 0.5028, 0.5864], ["N", 0.001, 0.8361, 0.5867], ["N", 0.9977, 0.334, 0.5871], ["Ga", 0.1666, 0.6668, 0.5448], ["Ga", 0.3335, 0.0006, 0.5453], ["Ga", 0.1667, 0.1669, 0.5448], ["Ga", 0.3344, 0.5001, 0.5454], ["Ga", 0.5001, 0.8319, 0.5454], ["Ga", 0.4998, 0.3335, 0.5455], ["Ga", 0.6657, 0.6665, 0.5457], ["Ga", 0.8329, 1.0, 0.5452], ["Ga", 0.6662, 0.1667, 0.5453], ["Ga", 0.8331, 0.5005, 0.5448], ["Ga", 0.0004, 0.8337, 0.545], ["Ga", 0.9994, 0.3331, 0.5452], ["N", 0.0, 0.5, 0.5313], ["N", 0.1667, 0.8333, 0.5313], ["N", 0.0, 0.0, 0.5313], ["N", 0.1667, 0.3333, 0.5313], ["N", 0.3333, 0.6667, 0.5313], ["N", 0.3333, 0.1667, 0.5313], ["N", 0.5, 0.5, 0.5313], ["N", 0.6667, 0.8333, 0.5313], ["N", 0.5, 0.0, 0.5313], ["N", 0.6667, 0.3333, 0.5313], ["N", 0.8333, 0.6667, 0.5313], ["N", 0.8333, 0.1667, 0.5313], ["Ga", 0.0, 0.5, 0.4894], ["Ga", 0.1667, 0.8333, 0.4894], ["Ga", 0.0, 0.0, 0.4894], ["Ga", 0.1667, 0.3333, 0.4894], ["Ga", 0.3333, 0.6667, 0.4894], ["Ga", 0.3333, 0.1667, 0.4894], ["Ga", 0.5, 0.5, 0.4894], ["Ga", 0.6667, 0.8333, 0.4894], ["Ga", 0.5, 0.0, 0.4894], ["Ga", 0.6667, 0.3333, 0.4894], ["Ga", 0.8333, 0.6667, 0.4894], ["Ga", 0.8333, 0.1667, 0.4894], ["N", 0.1667, 0.6667, 0.4757], ["N", 0.3333, 1.0, 0.4757], ["N", 0.1667, 0.1667, 0.4757], ["N", 0.3333, 0.5, 0.4757], ["N", 0.5, 0.8333, 0.4757], ["N", 0.5, 0.3333, 0.4757], ["N", 0.6667, 0.6667, 0.4757], ["N", 0.8333, 1.0, 0.4757], ["N", 0.6667, 0.1667, 0.4757], ["N", 0.8333, 0.5, 0.4757], ["N", 0.0, 0.8333, 0.4757], ["N", 1.0, 0.3333, 0.4757], ["Ga", 0.1667, 0.6667, 0.4338], ["Ga", 0.3333, 1.0, 0.4338], ["Ga", 0.1667, 0.1667, 0.4338], ["Ga", 0.3333, 0.5, 0.4338], ["Ga", 0.5, 0.8333, 0.4338], ["Ga", 0.5, 0.3333, 0.4338], ["Ga", 0.6667, 0.6667, 0.4338], ["Ga", 0.8333, 1.0, 0.4338], ["Ga", 0.6667, 0.1667, 0.4338], ["Ga", 0.8333, 0.5, 0.4338], ["Ga", 0.0, 0.8333, 0.4338], ["Ga", 1.0, 0.3333, 0.4338], ["N", 0.0, 0.5, 0.4201], ["N", 0.1667, 0.8333, 0.4201], ["N", 0.0, 0.0, 0.4201], ["N", 0.1667, 0.3333, 0.4201], ["N", 0.3333, 0.6667, 0.4201], ["N", 0.3333, 0.1667, 0.4201], ["N", 0.5, 0.5, 0.4201], ["N", 0.6667, 0.8333, 0.4201], ["N", 0.5, 0.0, 0.4201], ["N", 0.6667, 0.3333, 0.4201], ["N", 0.8333, 0.6667, 0.4201], ["N", 0.8333, 0.1667, 0.4201], ["Ga", 0.0, 0.5, 0.3782], ["Ga", 0.1667, 0.8333, 0.3782], ["Ga", 0.0, 0.0, 0.3782], ["Ga", 0.1667, 0.3333, 0.3782], ["Ga", 0.3333, 0.6667, 0.3782], ["Ga", 0.3333, 0.1667, 0.3782], ["Ga", 0.5, 0.5, 0.3782], ["Ga", 0.6667, 0.8333, 0.3782], ["Ga", 0.5, 0.0, 0.3782], ["Ga", 0.6667, 0.3333, 0.3782], ["Ga", 0.8333, 0.6667, 0.3782], ["Ga", 0.8333, 0.1667, 0.3782], ["N", 0.1667, 0.6667, 0.3645], ["N", 0.3333, 1.0, 0.3645], ["N", 0.1667, 0.1667, 0.3645], ["N", 0.3333, 0.5, 0.3645], ["N", 0.5, 0.8333, 0.3645], ["N", 0.5, 0.3333, 0.3645], ["N", 0.6667, 0.6667, 0.3645], ["N", 0.8333, 1.0, 0.3645], ["N", 0.6667, 0.1667, 0.3645], ["N", 0.8333, 0.5, 0.3645], ["N", 0.0, 0.8333, 0.3645], ["N", 1.0, 0.3333, 0.3645], ["H", 0.3333, 1.0, 0.3427], ["H", 0.1667, 0.1667, 0.3427], ["H", 0.3333, 0.5, 0.3427], ["H", 0.5, 0.8333, 0.3427], ["H", 0.6667, 0.6667, 0.3427], ["H", 0.6667, 0.1667, 0.3427], ["H", 0.8333, 0.5, 0.3427], ["H", 0.0, 0.8333, 0.3427], ["H", 1.0, 0.3333, 0.3427], ["Ga", 0.0013, 0.5023, 0.0009], ["Ga", 0.1669, 0.8303, 0.0012], ["Ga", 0.005, 0.0011, 0.9994], ["Ga", 0.1686, 0.3357, 0.0011], ["Ga", 0.3362, 0.6697, 0.9993], ["Ga", 0.3365, 0.165, 0.0007], ["Ga", 0.4985, 0.4985, 0.0017], ["Ga", 0.6686, 0.8315, 0.9993], ["Ga", 0.5009, 0.9978, 0.9992], ["Ga", 0.67, 0.3375, 0.9995], ["Ga", 0.8335, 0.6661, 0.0], ["Ga", 0.8313, 0.1674, 0.9992], ["N", 0.1692, 0.6654, 0.0142], ["N", 0.336, 0.9974, 0.0142], ["N", 0.1695, 0.1675, 0.0139], ["N", 0.3341, 0.5023, 0.0138], ["N", 0.5052, 0.8347, 0.0136], ["N", 0.502, 0.3333, 0.0136], ["N", 0.6673, 0.6657, 0.0141], ["N", 0.8363, 0.0013, 0.012], ["N", 0.6668, 0.168, 0.013], ["N", 0.8342, 0.5019, 0.0144], ["N", 0.9983, 0.8334, 0.0136], ["N", 0.998, 0.3328, 0.0135], ["Ga", 0.1673, 0.6665, 0.0557], ["Ga", 0.3342, 0.9996, 0.0556], ["Ga", 0.167, 0.1666, 0.0555], ["Ga", 0.3333, 0.5008, 0.0556], ["Ga", 0.5008, 0.8338, 0.0552], ["Ga", 0.5005, 0.3331, 0.0555], ["Ga", 0.6672, 0.667, 0.0556], ["Ga", 0.8337, 0.0002, 0.0548], ["Ga", 0.6665, 0.1667, 0.0551], ["Ga", 0.8332, 0.5003, 0.0557], ["Ga", 0.9994, 0.8333, 0.0555], ["Ga", 0.9992, 0.3332, 0.0554], ["N", 0.0, 0.5, 0.0693], ["N", 0.1667, 0.8333, 0.0693], ["N", 0.0, 0.0, 0.0693], ["N", 0.1667, 0.3333, 0.0693], ["N", 0.3333, 0.6667, 0.0693], ["N", 0.3333, 0.1667, 0.0693], ["N", 0.5, 0.5, 0.0693], ["N", 0.6667, 0.8333, 0.0693], ["N", 0.5, 0.0, 0.0693], ["N", 0.6667, 0.3333, 0.0693], ["N", 0.8333, 0.6667, 0.0693], ["N", 0.8333, 0.1667, 0.0693], ["Ga", 0.0, 0.5, 0.1112], ["Ga", 0.1667, 0.8333, 0.1112], ["Ga", 0.0, 0.0, 0.1112], ["Ga", 0.1667, 0.3333, 0.1112], ["Ga", 0.3333, 0.6667, 0.1112], ["Ga", 0.3333, 0.1667, 0.1112], ["Ga", 0.5, 0.5, 0.1112], ["Ga", 0.6667, 0.8333, 0.1112], ["Ga", 0.5, 0.0, 0.1112], ["Ga", 0.6667, 0.3333, 0.1112], ["Ga", 0.8333, 0.6667, 0.1112], ["Ga", 0.8333, 0.1667, 0.1112], ["N", 0.1667, 0.6667, 0.1249], ["N", 0.3333, 1.0, 0.1249], ["N", 0.1667, 0.1667, 0.1249], ["N", 0.3333, 0.5, 0.1249], ["N", 0.5, 0.8333, 0.1249], ["N", 0.5, 0.3333, 0.1249], ["N", 0.6667, 0.6667, 0.1249], ["N", 0.8333, 1.0, 0.1249], ["N", 0.6667, 0.1667, 0.1249], ["N", 0.8333, 0.5, 0.1249], ["N", 0.0, 0.8333, 0.1249], ["N", 1.0, 0.3333, 0.1249], ["Ga", 0.1667, 0.6667, 0.1668], ["Ga", 0.3333, 1.0, 0.1668], ["Ga", 0.1667, 0.1667, 0.1668], ["Ga", 0.3333, 0.5, 0.1668], ["Ga", 0.5, 0.8333, 0.1668], ["Ga", 0.5, 0.3333, 0.1668], ["Ga", 0.6667, 0.6667, 0.1668], ["Ga", 0.8333, 1.0, 0.1668], ["Ga", 0.6667, 0.1667, 0.1668], ["Ga", 0.8333, 0.5, 0.1668], ["Ga", 0.0, 0.8333, 0.1668], ["Ga", 1.0, 0.3333, 0.1668], ["N", 0.0, 0.5, 0.1805], ["N", 0.1667, 0.8333, 0.1805], ["N", 0.0, 0.0, 0.1805], ["N", 0.1667, 0.3333, 0.1805], ["N", 0.3333, 0.6667, 0.1805], ["N", 0.3333, 0.1667, 0.1805], ["N", 0.5, 0.5, 0.1805], ["N", 0.6667, 0.8333, 0.1805], ["N", 0.5, 0.0, 0.1805], ["N", 0.6667, 0.3333, 0.1805], ["N", 0.8333, 0.6667, 0.1805], ["N", 0.8333, 0.1667, 0.1805], ["Ga", 0.0, 0.5, 0.2224], ["Ga", 0.1667, 0.8333, 0.2224], ["Ga", 0.0, 0.0, 0.2224], ["Ga", 0.1667, 0.3333, 0.2224], ["Ga", 0.3333, 0.6667, 0.2224], ["Ga", 0.3333, 0.1667, 0.2224], ["Ga", 0.5, 0.5, 0.2224], ["Ga", 0.6667, 0.8333, 0.2224], ["Ga", 0.5, 0.0, 0.2224], ["Ga", 0.6667, 0.3333, 0.2224], ["Ga", 0.8333, 0.6667, 0.2224], ["Ga", 0.8333, 0.1667, 0.2224], ["N", 0.1667, 0.6667, 0.2361], ["N", 0.3333, 1.0, 0.2361], ["N", 0.1667, 0.1667, 0.2361], ["N", 0.3333, 0.5, 0.2361], ["N", 0.5, 0.8333, 0.2361], ["N", 0.5, 0.3333, 0.2361], ["N", 0.6667, 0.6667, 0.2361], ["N", 0.8333, 1.0, 0.2361], ["N", 0.6667, 0.1667, 0.2361], ["N", 0.8333, 0.5, 0.2361], ["N", 0.0, 0.8333, 0.2361], ["N", 1.0, 0.3333, 0.2361], ["H", 0.3333, 1.0, 0.2579], ["H", 0.1667, 0.1667, 0.2579], ["H", 0.3333, 0.5, 0.2579], ["H", 0.5, 0.8333, 0.2579], ["H", 0.6667, 0.6667, 0.2579], ["H", 0.6667, 0.1667, 0.2579], ["H", 0.8333, 0.5, 0.2579], ["H", 0.0, 0.8333, 0.2579], ["H", 1.0, 0.3333, 0.2579], ["O", 0.3114, 0.6725, 0.8958], ["O", 0.517, 0.6757, 0.7866], ["O", 0.2194, 0.6206, 0.6913], ["Zr", 0.7557, 0.3204, 0.7226], ["Ta", 0.5723, 0.914, 0.8248], ["Zr", 0.0844, 0.4195, 0.8338], ["O", 0.2411, 0.4135, 0.8563], ["O", 0.4947, 0.7416, 0.8458], ["Zr", 0.7905, 0.6857, 0.7359], ["O", 0.0823, 0.1842, 0.7453], ["O", 0.0842, 0.0724, 0.847], ["O", 0.8058, 0.4999, 0.7467], ["Zr", 0.8696, 0.8622, 0.6662], ["Zr", 0.3409, 0.6797, 0.774], ["O", 0.2078, 0.5268, 0.8001], ["O", 0.2806, 0.0486, 0.7451], ["O", 0.6718, 0.4053, 0.6935], ["Zr", 0.0847, 0.3628, 0.7641], ["O", 0.5495, 0.0403, 0.8481], ["O", 0.3362, 0.1438, 0.962], ["O", 0.4092, 0.212, 0.8603], ["O", 0.0966, 0.5769, 0.8588], ["O", 0.5732, 0.5464, 0.851], ["O", 0.0567, 0.7511, 0.8089], ["Zr", 0.0722, 0.9892, 0.7517], ["O", 0.9501, 0.4924, 0.6959], ["O", 0.9824, 0.5175, 0.9623], ["Ta", 0.6382, 0.6377, 0.9399], ["Zr", 0.6656, 0.0093, 0.665], ["Zr", 0.1043, 0.4607, 0.6652], ["O", 0.5059, 0.4749, 0.6417], ["O", 0.0784, 0.5577, 0.7586], ["O", 0.5677, 0.1688, 0.7412], ["O", 0.8076, 0.6442, 0.9598], ["O", 0.5032, 0.5042, 0.9616], ["O", 0.0307, 0.0228, 0.9582], ["Zr", 0.4199, 0.5779, 0.8748], ["Zr", 0.1208, 0.6809, 0.7216], ["Zr", 0.498, 0.317, 0.6642], ["O", 0.7771, 0.9457, 0.691], ["O", 0.7491, 0.8704, 0.8258], ["O", 0.4028, 0.4037, 0.8947], ["Zr", 0.6613, 0.1754, 0.9339], ["O", 0.7585, 0.166, 0.698], ["Ta", 0.8598, 0.5107, 0.9351], ["O", 0.4839, 0.904, 0.6919], ["O", 0.5457, 0.6925, 0.911], ["O", 0.428, 0.3422, 0.7636], ["O", 0.6742, 0.804, 0.9597], ["O", 0.3131, 0.7887, 0.7428], ["O", 0.0133, 0.0147, 0.6397], ["O", 0.0295, 0.9899, 0.7939], ["O", 0.8038, 0.154, 0.6396], ["Zr", 0.0106, 0.184, 0.9414], ["O", 0.6197, 0.2661, 0.7988], ["O", 0.2238, 0.874, 0.8609], ["O", 0.279, 0.6287, 0.6394], ["Zr", 0.1609, 0.1848, 0.6661], ["O", 0.6925, 0.3469, 0.9599], ["O", 0.015, 0.7661, 0.7477], ["O", 0.3577, 0.7002, 0.9609], ["O", 0.1816, 0.831, 0.6391], ["O", 0.2393, 0.0701, 0.8998], ["Zr", 0.4508, 0.8214, 0.9294], ["O", 0.5243, 0.0009, 0.9597], ["Zr", 0.4043, 0.0029, 0.7159], ["O", 0.8554, 0.7023, 0.6941], ["Zr", 0.3133, 0.8054, 0.6623], ["Zr", 0.8324, 0.5283, 0.6651], ["O", 0.0751, 0.2025, 0.9025], ["O", 0.7747, 0.6461, 0.7876], ["O", 0.038, 0.0314, 0.6949], ["O", 0.2142, 0.8545, 0.6971], ["Zr", 0.1485, 0.9431, 0.8243], ["Zr", 0.9144, 0.1212, 0.7143], ["O", 0.2809, 0.4963, 0.7462], ["O", 0.1491, 0.8291, 0.963], ["O", 0.8282, 0.1626, 0.958], ["O", 0.3159, 0.1835, 0.6403], ["Zr", 0.937, 0.592, 0.7836], ["O", 0.5387, 0.2235, 0.9077], ["O", 0.4489, 0.1316, 0.6846], ["O", 0.9003, 0.2742, 0.7434], ["O", 0.9771, 0.4975, 0.6398], ["O", 0.4902, 0.9523, 0.6383], ["O", 0.83, 0.3521, 0.9154], ["O", 0.9162, 0.4274, 0.8089], ["O", 0.7037, 0.8559, 0.6415], ["Zr", 0.4199, 0.0527, 0.8831], ["O", 0.154, 0.332, 0.9622], ["O", 0.5872, 0.5952, 0.7267], ["O", 0.0568, 0.2808, 0.6895], ["O", 0.3044, 0.8843, 0.914], ["O", 0.3166, 0.0577, 0.8048], ["Zr", 0.2296, 0.2241, 0.877], ["O", 0.7359, 0.0727, 0.8076], ["Zr", 0.4053, 0.4315, 0.7297], ["Zr", 0.6453, 0.6674, 0.8138], ["Zr", 0.5792, 0.3907, 0.879], ["O", 0.701, 0.537, 0.9126], ["O", 0.8666, 0.8961, 0.7408], ["Zr", 0.9303, 0.0759, 0.8211], ["O", 0.6799, 0.3632, 0.6399], ["O", 0.1525, 0.3317, 0.6395], ["O", 0.7165, 0.3639, 0.8577], ["O", 0.0532, 0.258, 0.8006], ["O", 0.5753, 0.0096, 0.9055], ["O", 0.008, 0.6553, 0.9095], ["O", 0.8474, 0.6889, 0.6398], ["Ta", 0.1675, 0.7163, 0.8861], ["Zr", 0.4501, 0.184, 0.7746], ["O", 0.9185, 0.2304, 0.8461], ["Zr", 0.7421, 0.2566, 0.8272], ["Zr", 0.1967, 0.9924, 0.9406], ["O", 0.3424, 0.3196, 0.6923], ["O", 0.4353, 0.8654, 0.7979]]}, "definitions": "The barrier for holes is the channel's valence edge less the insulator's, and that for electrons is the insulator's conduction edge less the channel's. By our own rule, the glass's valence edge passes over one filled level for every 20 anions, which in oxides usually puts it 0.2 to 0.7 eV under the highest, and with nitrogen can put it further. Its conduction edge passes over up to as many empty levels that are spread over fewer than ten atoms.", "run_times": ["r²SCAN and HSE06 on the channel's crystal (4 atoms): 11 s on 16 vCPUs (Intel Xeon).", "melt, quench and vibrations of the glass with PET-MAD, 6 runs (107 atoms): 2,308 to 2,404 s each on 4 vCPUs (AMD EPYC).", "r²SCAN relaxation of the glass in the DFT code, 6 runs (107 atoms): 113 to 614 s each on 16 vCPUs (AMD EPYC, Intel Xeon).", "levels of the glass in the DFT code, once with HSE06 and twice with dielectric-dependent PBE0, 6 runs (107 atoms): 336 to 632 s each on 16 vCPUs (AMD EPYC, Intel Xeon).", "melt and quench of the insulator on the channel with PET-MAD, 10 runs (284 atoms): 1,248 to 1,558 s each on 16 vCPUs (AMD EPYC, Intel Xeon).", "r²SCAN relaxation of the stack in the DFT code, 10 runs (374 atoms): 373 to 942 s each on 16 vCPUs (AMD EPYC, Intel Xeon)."]}